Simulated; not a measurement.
{"formula": "Al2GeO5", "space_group": "Pnnm", "property": "band gap", "method": {"name": "HSE06, without phonons or spin–orbit coupling, but for the values that name the coupling", "program": "dft"}, "caution": "The crystal's structure or ground state is in some doubt; see the notes after the results.", "structure": {"cell": {"a": 7.933, "b": 8.048, "c": 5.664}, "sites": [["Al", "4e", 0, 0, 0.2431], ["Al", "4g", 0.1287, 0.3622, 0], ["Ge", "4g", 0.2461, 0.7531, 0], ["O", "4g", 0.0717, 0.1387, 0], ["O", "4g", 0.0973, 0.5969, 0], ["O", "4g", 0.4328, 0.6359, 0], ["O", "8h", 0.2281, 0.8775, 0.2512]], "relaxed_in": "r²SCAN", "starting_structure": "a calculated one from the Alexandria database"}, "values": {"band_gap_eV": 5.7, "gap_type": "direct", "valence_top_at": "Γ", "conduction_bottom_at": "Γ", "least_direct_gap_eV": 5.7, "band_gap_with_spin_orbit_eV": 5.7}, "ground_state": {"method": "r²SCAN", "program": "dft", "energy_above_hull_meV_per_atom": 22, "band_gap_eV": 4.52, "magnetic_order": "none"}, "notes_on_the_results": {"notes": ["Spin–orbit coupling doesn't change the gap in r²SCAN on this structure, and so is taken not to change HSE06's.", "The remaining notes are on the crystal's structure and ground state.", "The crystal lies 22 meV per atom above another structure of this formula, one built by analogy with a form of Al₂SiO₅, in space group P-1."], "on_the_method": {"known_error": "In our tests on crystals other than halides to which it gave 4 to 6 eV, HSE06 missed 14 measured band gaps by 0.4 eV on average, nearly always too narrow, and 28 edges of absorption by as much, either way."}}, "run_times": {"this_property": ["HSE06 single point (32 atoms, 16 k-points): 39 s on 16 vCPUs (AMD EPYC).", "r²SCAN+SOC single point with band energies (32 atoms, 24 k-points, with a search for the band edges): 4.8 min on 16 vCPUs (AMD EPYC).", "Together these used 88 vCPU-minutes.", "Of these, the runs added for a study of the band edges with spin–orbit coupling used 77 vCPU-minutes."]}}